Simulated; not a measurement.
{"formula": "Ti2RhPtGa2", "space_group": "P-6m2", "property": "relaxed structure and formation energy", "method": {"name": "r²SCAN", "program": "dft", "known_error": "On alloys and other crystals with few anions or none in our tests, it missed measured formation enthalpies by 0.05 eV per atom and volumes by 1.5% on average. Its competing phases and elements may have used any of our builds. Put on one zero, their energies agreed within 0.13 meV per atom in nine of ten, but about one magnetic run in fifty ended in another state."}, "notes": ["A learned potential took the relaxation's first steps, and DFT finished it. No distortion of lower symmetry was looked for, except any that an order of spins or orbitals brings, so the crystal may be unstable against one.", "The values with spin–orbit coupling rest on a further run, with no atom moved and the spins started along c. All the others leave it out.", "The hull is built from a list of measured and predicted phases of these elements, in the same method. Most of those were relaxed by a learned potential and then loosely by DFT, which in a few left the potential's cell as it was.", "In our tests the cohesive energies of 22 transition metals missed by 0.4 eV per atom on average, and a compound carries its elements' errors in proportion.", "The states at the Fermi level are averaged over about 0.1 eV.", "A label such as Ga1 counts that element's sites, in the structure's order.", "The formation energy is relative to ω-Ti (lower in r²SCAN than its usual form), fcc Rh, fcc Pt and α-Ga.", "Our list of phases has no other structure of this formula, so none was compared."], "caution": "Some of these results are doubtful; see the notes after them.", "values": {"formation_energy_eV_per_atom": -0.833, "energy_above_hull_meV_per_atom": 27, "cohesive_energy_eV_per_atom": 5.19, "band_gap_eV": 0.0, "states_at_fermi_level_per_eV_per_atom": 0.62, "unenhanced_sommerfeld_coefficient_mJ_per_K2_per_mol_of_atoms": 1.46, "density_g_per_cm3": 9.86, "volume_Å3_per_atom": 14.96, "magnetic_order": "antiferromagnetic", "kind_of_order_is_decided_in_this_method": true, "net_moment_μB_per_formula_unit": 0.0, "formation_energy_with_spin_orbit_eV_per_atom": -0.828, "band_gap_with_spin_orbit_eV": 0.0, "states_at_fermi_level_with_spin_orbit_per_eV_per_atom": 0.62, "dimensions_of_bonding": 3, "is_polar": false, "nearest_neighbours_Å": {"Pt–Ga": 2.52, "Rh–Ga": 2.52, "Ti–Ti": 2.6}, "neighbours": {"Ti": "2 Ti at 2.60 and 2.84 Å, 3 Rh at 2.84 Å, 6 Ga (3 at 2.84 and 3 at 2.89 Å) and 3 Pt at 2.89 Å", "Rh": "5 Ga (3 at 2.52 and 2 at 2.72 Å) and 6 Ti at 2.84 Å", "Pt": "5 Ga (3 at 2.52 and 2 at 2.72 Å) and 6 Ti at 2.89 Å", "Ga1": "3 Pt at 2.52 Å, 2 Rh at 2.72 Å and 6 Ti at 2.89 Å", "Ga2": "3 Rh at 2.52 Å, 2 Pt at 2.72 Å and 6 Ti at 2.84 Å"}, "shortest_distances_of_other_pairs_Å": {"Rh–Pt": 3.71, "Ga–Ga": 3.71}, "lowest_mixture_of_other_formulas": [{"formula": "TiPtGa", "space_group": "P-62c", "share_of_atoms": 0.5, "formation_energy_eV_per_atom": -0.909, "structure_is_by_analogy": true}, {"formula": "Rh2TiGa", "space_group": "I4/mmm", "share_of_atoms": 0.333, "formation_energy_eV_per_atom": -0.951, "structure_is_from": "OQMD"}, {"formula": "TiGa", "space_group": "P4/mmm", "share_of_atoms": 0.167, "formation_energy_eV_per_atom": -0.527, "structure_is_from": "the Materials Project"}], "energy_above_that_mixture_meV_per_atom": 27}, "structure": {"cell": {"a": 4.365, "c": 5.439}, "sites": [["Ti", "2g", 0, 0, 0.2388], ["Rh", "1c", "1/3", "2/3", 0], ["Pt", "1f", "2/3", "1/3", 0.5], ["Ga", "1d", "1/3", "2/3", 0.5], ["Ga", "1e", "2/3", "1/3", 0]], "relaxed_in": "r²SCAN", "before_relaxation": {"source": "a calculated one from the Open Quantum Materials Database", "space_group": "P-6m2", "cell": {"a": 4.425, "c": 5.325}, "sites": [["Ti", "2g", 0, 0, 0.2428], ["Rh", "1c", "1/3", "2/3", 0], ["Pt", "1f", "2/3", "1/3", 0.5], ["Ga", "1d", "1/3", "2/3", 0.5], ["Ga", "1e", "2/3", "1/3", 0]]}}, "notes_on_the_results": {"notes": ["Only some starts reach its moments, and DFT often gives such a metal moments that the real one lacks, so this one's may not be real."]}, "run_times": {"relaxation_and_ground_state": ["The learned potential PET-MAD, first guess at the structure, which DFT may not use (6 atoms): 11 s on 4 vCPUs (AMD EPYC).", "r²SCAN single point, 15 runs: from 7 s (6 atoms, 448 k-points, light settings) to 45 s (12 atoms, 224 k-points, spin-polarised, light settings) on 4 vCPUs (AMD EPYC), summing to 5.0 min.", "r²SCAN single point, 4 runs (spin-polarised): from 15 s (12 atoms, 256 k-points, light settings) to 50 s (12 atoms, 864 k-points) on 16 vCPUs (AMD EPYC), summing to 2.0 min.", "r²SCAN relaxation, 3 runs (spin-polarised): from 12 s (6 atoms, 567 k-points, 6 steps) to 51 s (12 atoms, 288 k-points, 7 steps) on 16 vCPUs (AMD EPYC), summing to 78 s.", "r²SCAN relaxation (6 atoms, 567 k-points, 6 steps): 18 s on 4 vCPUs (AMD EPYC).", "r²SCAN single point with band energies (12 atoms, 864 k-points, bands at 228 k-points, spin-polarised): 75 s on 16 vCPUs (AMD EPYC).", "r²SCAN single point with density of states (12 atoms, 135 k-points, 1,080-point k-mesh for the density of states, spin-polarised): 29 s on 16 vCPUs (AMD EPYC).", "r²SCAN+SOC single point with density of states (12 atoms, 135 k-points, 1,080-point k-mesh for the density of states): 57 s on 16 vCPUs (AMD EPYC).", "Together these used 2.0 vCPU-hours."]}}